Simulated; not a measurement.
{"material": "amorphous Sb₄₉As₅Se₃₀Te₁₆", "family": "selector and phase-change alloys", "design": {"base": "Sb", "second": "As", "second_percent": 5, "third": "Se", "third_percent": 30, "fourth": "Te", "fourth_percent": 16}, "nominal_atomic_percent": {"As": 5.0, "Sb": 49.0, "Se": 30.0, "Te": 16.0}, "method": "One cell of this glass, which learned potentials quenched from the melt and DFT then relaxed. One cell's values scatter about the glass's. The melts were cooled under a load, which was chosen to bring six trial glasses near their measured densities. So fast a quench leaves more disorder than a real glass has, and the composition may really crystallise or unmix. VASP then calculated the cells in r²SCAN+rVV10 at one k-point, without spin. A cell counts as relaxed if no force is over 0.15 eV/Å. A learned potential proposes how the ions follow a strain or a field, and directions in which it slides are pinned. That can leave one cell's modulus a fifth too high. The moduli are Voigt's averages, an upper bound. Neighbours are counted within 0.4 Å of the sum of their covalent radii but not across four-membered rings, and their means are over the atoms. The mean bond length averages each kind of bond's median. The formation energy is from the elements' crystals and molecules, whose runs had their own cutoff and k-meshes, with no correction. The electrons' responses are plain r²SCAN's. The spectrum is of independent electrons on a finer mesh, with the empty bands raised by HSE06's shift. Tauc's line is fitted where α is 100,000 to 400,000 per cm. The index is at 1550 nm, from that spectrum alone. The index leaves out the defects' absorption, below the Tauc gap or under 0.25 eV in r²SCAN. A nearly gapless cell's index can be a fifth from the others'.", "check_against_measurements": {"summary": "Against measurements on chalcogenide films and glasses, this method's mean error, and its root-mean-square error in a change, were: density 3% low and 4% (32 cases, and 1 with no value); Young's modulus 14% low and 20% (32 cases); index 7% high and 11% (18 cases); dielectric constant κ 4% high and 24% (8 cases, and 2 with no value); Tauc gap 22% low and 29% (27 cases). Over amorphous materials of all sorts, they were 1% high and 2% for 50 bond lengths, and 1% high and 13% for 53 coordination numbers. Between like materials the Tauc gap did no better than predicting no change. There were too few cases to judge dielectric constant κ. No formation energy or thermal conductivity was compared.", "properties": {"density": {"bar": "met", "least_change_taken_as_resolved": "10%"}, "Young's modulus": {"bar": "missed, with an error in a change of 20%, against a bar of 13% and 44% for predicting no change", "least_change_taken_as_resolved": "22%"}, "refractive index": {"bar": "missed, with an error in a change of 11%, against a bar of 3.5% and 22% for predicting no change", "least_change_taken_as_resolved": "13%"}, "mean bond length": {"bar": "missed, with an error in a change of 2.7% among films, against a bar of 2% and 22% for predicting no change", "least_change_taken_as_resolved": "4%"}, "mean coordination number": {"bar": "missed, with an error in a change of 13% (15% among films), against a bar of 10% and 69% for predicting no change", "least_change_taken_as_resolved": "17%"}}, "failed": {"Tauc gap, between like materials": "an error in a change of 29%, against a bar of 9% and 24% for predicting no change"}}, "atoms_in_the_cell": {"As": 5, "Sb": 49, "Se": 30, "Te": 16}, "density_g_per_cm3": 5.536, "youngs_modulus_gpa": 19.572, "mean_coordination": 2.66, "mean_bond_length_angstrom": 2.768, "formation_energy_ev_per_atom": -0.054, "refractive_index": 4.486, "tauc_gap_ev": 0.764, "bulk_modulus_gpa": 15.569, "shear_modulus_gpa": 7.583, "hse06_gap_between_levels_at_gamma_ev": 0.948, "failures": ["It gave no response to a field. Its Born charges missed their sum rule by over 0.1 e an atom, as a stalled run's can, and it is left out."], "structure_from_the_learned_potential": {"cubic_cell_side_angstrom": 14.484, "positions_angstrom": {"As": [[1.168, 14.116, 3.054], [5.057, 10.752, 12.811], [2.063, 7.767, 0.064], [14.04, 2.868, 3.524], [11.86, 8.443, 3.884]], "Sb": [[11.177, 10.861, 4.765], [1.676, 7.294, 8.036], [10.233, 8.775, 1.719], [4.423, 13.152, 11.78], [9.152, 0.137, 0.057], [9.211, 0.233, 6.027], [13.326, 1.658, 5.951], [3.601, 1.547, 9.898], [2.785, 13.866, 7.101], [7.066, 10.306, 11.022], [8.477, 7.96, 7.482], [5.421, 7.487, 14.408], [0.865, 8.627, 12.365], [0.345, 5.745, 12.169], [4.188, 4.032, 8.465], [8.555, 6.352, 3.866], [4.942, 4.134, 4.305], [10.764, 7.501, 10.717], [5.921, 0.298, 3.104], [12.14, 11.633, 13.765], [3.387, 13.032, 2.067], [5.046, 9.523, 7.208], [3.541, 8.185, 11.291], [11.022, 3.39, 5.909], [8.362, 10.812, 5.528], [0.773, 14.001, 13.125], [12.172, 9.652, 7.681], [2.716, 4.572, 13.295], [12.607, 5.135, 7.632], [7.058, 3.493, 8.991], [11.28, 13.419, 10.641], [7.833, 14.104, 9.301], [2.009, 1.304, 5.002], [2.808, 9.84, 9.007], [10.982, 3.419, 13.86], [7.026, 11.222, 0.103], [7.898, 5.44, 11.026], [2.842, 8.663, 4.262], [13.13, 0.782, 2.075], [12.677, 0.926, 8.941], [1.099, 11.548, 6.683], [1.085, 3.885, 1.22], [14.174, 12.216, 4.183], [13.305, 3.632, 10.066], [14.32, 7.667, 1.5], [11.889, 4.428, 3.299], [14.373, 6.062, 4.787], [2.748, 10.401, 0.612], [7.289, 3.948, 0.372]], "Se": [[7.278, 5.951, 6.063], [7.939, 8.865, 3.415], [2.67, 5.889, 10.291], [3.906, 11.001, 5.339], [13.338, 11.904, 8.089], [9.429, 5.439, 0.133], [1.894, 6.123, 3.15], [6.104, 5.899, 1.856], [10.846, 11.273, 2.145], [5.962, 4.981, 12.739], [6.449, 0.136, 0.57], [3.19, 14.305, 14.279], [0.455, 8.533, 5.766], [1.345, 1.061, 8.486], [13.519, 5.448, 0.182], [10.065, 9.793, 9.335], [2.143, 2.348, 11.913], [14.331, 1.964, 14.459], [9.9, 6.073, 8.669], [12.905, 11.485, 11.286], [12.268, 14.055, 4.798], [6.505, 1.616, 10.715], [8.824, 2.18, 12.946], [10.649, 7.113, 5.436], [9.582, 12.52, 7.42], [6.822, 0.459, 7.051], [11.157, 4.49, 11.263], [4.428, 2.513, 6.294], [14.465, 12.162, 0.33], [1.161, 10.085, 2.732]], "Te": [[9.986, 1.751, 8.646], [8.627, 12.524, 12.521], [11.965, 0.318, 12.97], [6.458, 7.609, 9.645], [5.024, 9.505, 2.06], [3.508, 2.362, 2.587], [8.203, 13.02, 3.623], [7.433, 2.858, 3.749], [1.889, 12.246, 11.069], [4.071, 6.87, 6.542], [0.864, 4.377, 6.819], [12.377, 8.712, 13.942], [7.978, 8.633, 13.681], [10.461, 2.126, 2.194], [13.414, 7.929, 9.669], [5.625, 12.097, 9.194]]}}, "structure_relaxed_by_dft": {"cubic_cell_side_angstrom": 14.774, "positions_angstrom": {"As": [[1.415, 14.576, 3.331], [5.341, 10.728, 12.959], [2.187, 7.923, 14.714], [14.52, 2.932, 3.696], [11.998, 8.849, 3.887]], "Sb": [[11.587, 11.218, 5.05], [1.761, 7.397, 7.811], [10.127, 9.554, 2.059], [4.655, 13.144, 11.906], [9.218, 14.567, 0.169], [8.714, 0.507, 6.325], [13.742, 1.773, 6.09], [3.564, 1.584, 10.194], [2.682, 13.923, 7.605], [7.36, 10.329, 11.237], [8.817, 8.126, 7.516], [5.609, 7.531, 14.612], [0.959, 8.525, 12.438], [0.133, 5.726, 12.524], [4.088, 4.049, 8.63], [8.74, 6.709, 3.963], [4.965, 3.821, 3.93], [11.113, 7.37, 10.807], [5.645, 0.269, 2.435], [12.512, 11.862, 14.265], [3.313, 13.35, 1.904], [5.067, 9.768, 7.304], [3.6, 7.913, 11.179], [11.277, 3.331, 5.959], [8.83, 11.38, 6.179], [0.805, 14.049, 13.2], [12.525, 9.876, 7.943], [2.656, 4.594, 13.307], [12.77, 5.241, 7.561], [6.918, 3.9, 9.411], [11.483, 13.89, 11.194], [7.89, 0.172, 9.961], [2.174, 1.099, 5.524], [2.836, 9.791, 9.12], [11.036, 3.258, 14.41], [7.199, 11.218, 0.079], [7.915, 5.861, 11.365], [2.969, 8.946, 4.18], [13.75, 0.86, 2.189], [12.469, 1.082, 9.127], [0.911, 11.787, 6.843], [1.294, 3.924, 1.069], [14.515, 12.657, 4.279], [13.429, 3.738, 10.004], [14.72, 7.977, 1.426], [12.204, 4.315, 3.409], [0.082, 6.25, 4.539], [2.883, 10.448, 0.477], [7.371, 4.106, 0.745]], "Se": [[7.518, 6.158, 6.151], [8.112, 9.295, 3.822], [2.587, 5.66, 10.087], [3.815, 11.244, 5.516], [13.609, 12.167, 8.476], [9.624, 5.387, 0.34], [2.191, 6.339, 3.091], [6.262, 6.194, 2.004], [10.988, 11.948, 2.575], [6.049, 5.268, 13.047], [6.471, 14.17, 0.058], [3.053, 14.685, 14.456], [0.487, 8.658, 5.66], [1.297, 0.881, 8.97], [14.021, 5.611, 0.274], [10.411, 10.01, 9.412], [1.978, 2.36, 12.104], [14.657, 2.046, 14.755], [10.028, 6.139, 8.759], [13.196, 11.978, 11.72], [12.651, 14.429, 4.91], [6.531, 2.127, 11.264], [8.847, 2.023, 13.609], [10.957, 7.361, 5.436], [9.745, 13.366, 7.759], [6.528, 0.705, 7.809], [11.454, 4.684, 11.457], [4.734, 1.499, 5.198], [0.162, 12.412, 0.347], [1.321, 10.401, 2.654]], "Te": [[9.852, 2.117, 8.978], [9.158, 12.464, 13.015], [12.035, 0.215, 13.704], [6.654, 7.911, 9.708], [5.13, 9.73, 2.068], [4.293, 2.61, 1.424], [7.779, 13.265, 4.389], [7.709, 3.165, 3.613], [2.068, 12.192, 11.433], [4.263, 7.044, 6.51], [0.728, 4.494, 6.753], [12.733, 8.925, 14.28], [8.151, 8.574, 13.842], [10.882, 2.043, 2.294], [13.71, 7.888, 9.718], [5.877, 12.152, 9.471]]}}, "run_times": ["melt and quench on a learned NEP in LAMMPS, and an anneal on PET-MAD-S 1.6, 6 runs (100 atoms): 1,183 to 1,422 s each on 4 vCPUs (AMD EPYC).", "r²SCAN+rVV10 relaxation in VASP, 6 runs (100 atoms): 610 to 2,421 s each on 16 vCPUs (AMD EPYC, Intel Xeon).", "r²SCAN response to a field in VASP, 4 runs (100 atoms): 3,183 to 7,490 s each on 16 vCPUs (AMD EPYC, Intel Xeon).", "r²SCAN+rVV10 force constants in VASP, 2 runs (100 atoms): 539 to 724 s each on 16 vCPUs (AMD EPYC).", "r²SCAN+rVV10 elastic constants in VASP, 6 runs (100 atoms): 800 to 1,420 s each on 16 vCPUs (AMD EPYC, Intel Xeon).", "HSE06 levels in VASP, 4 runs (100 atoms): 148 to 286 s each on 16 vCPUs (AMD EPYC, Intel Xeon).", "r²SCAN optical spectrum in VASP, 4 runs (100 atoms): 480 to 1,026 s each on 16 vCPUs (AMD EPYC, Intel Xeon)."]}